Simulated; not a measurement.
{"formula": "CdZnSe2", "space_group": "I-42d", "property": "effective masses", "method": {"name": "r²SCAN+rVV10 without spin–orbit coupling or phonons, as the bare bands' conductivity masses, averaged over each edge's carriers at 300 K", "program": "The DFT code and BoltzTraP2 26.3.1", "known_error": "In our tests against HSE06 with spin–orbit coupling, r²SCAN's mean masses were 8% off for the electrons of 12 semiconductors and 13% off for the holes of nine, which were mostly too light."}, "notes": ["A carrier's mass is the harmonic mean over directions.", "The distance to the next band is the least at one k-point, among the states within 0.1 eV of the edge.", "The remaining notes are on the crystal's structure and ground state.", "The gap in r²SCAN+rVV10 is typically 20 to 30% too narrow, by our tests."], "structure": {"cell": {"a": 5.895, "c": 11.604}, "sites": [["Cd", "4a", 0, 0, 0], ["Zn", "4b", 0, 0, 0.5], ["Se", "8d", 0.278, 0.25, 0.125]], "relaxed_in": "r²SCAN+rVV10", "starting_structure": "a calculated one from the Alexandria database"}, "values": {"electron_mass_mₑ": 0.12, "electron_masses_by_direction_mₑ": {"in the ab plane": 0.12, "along c": 0.12}, "electron_density_of_states_mass_mₑ": 0.11, "effective_density_of_conduction_states_at_300_K_per_cm3": 9.3e+17, "conduction_bottom_at": "Γ", "distance_to_the_next_conduction_band_eV": 1.82, "hole_mass_mₑ": 0.71, "hole_masses_by_direction_mₑ": {"in the ab plane": 0.71, "along c": 0.7}, "hole_density_of_states_mass_mₑ": 1.4, "effective_density_of_valence_states_at_300_K_per_cm3": 4e+19, "valence_top_at": "Γ", "distance_to_the_next_valence_band_eV": 0.0}, "ground_state": {"method": "r²SCAN+rVV10", "program": "dft", "energy_above_hull_meV_per_atom": 4, "magnetic_order": "none"}, "run_times": {"this_property": ["r²SCAN+rVV10 single point with band energies (8 atoms, 75 k-points, bands at 30 k-points): 9 s on 4 vCPUs (AMD EPYC).", "r²SCAN+rVV10 single point with band energies, 5 runs (8 atoms, 75 k-points): from 9 s (bands at 101 k-points) to 20 s (bands at 320 k-points) on 16 vCPUs (AMD EPYC), summing to 77 s.", "BoltzTraP2, band interpolation and Boltzmann transport (8 atoms, 4 bands, 615 irreducible k-points): 12 s on 4 vCPUs (Intel Xeon).", "Together these used 22 vCPU-minutes."]}}